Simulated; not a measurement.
{"formula": "Ba2BiScO5", "space_group": "Cmc2_1", "property": "elastic stiffness", "method": {"name": "r²SCAN, from the stresses under small strains with the atoms relaxed, at 0 K", "program": "dft", "known_error": "In our tests of r²SCAN on semiconductors and insulators without moments, the bulk modulus was typically 6% from the measured one (167 crystals), and the shear modulus 4%, mostly too high (57)."}, "notes": ["The values leave out spin–orbit coupling.", "The remaining notes are on the crystal's structure and ground state.", "With spin–orbit coupling a gap in r²SCAN is usually too narrow, so it needn't be nearer the real one than the gap without."], "caution": "Some of these results are doubtful; see the notes after them.", "values": {"bulk_modulus_GPa": null, "shear_modulus_GPa": null, "young_modulus_GPa": null, "poisson_ratio": null, "elastically_stable": null, "elastic_constants_GPa": null, "density_g_per_cm3": 6.61}, "structure": {"cell": {"a": 3.636, "b": 15.029, "c": 11.19}, "sites": [["Ba", "4a", 0, 0.1057, 0], ["Ba", "4a", 0, 0.1351, 0.3874], ["Bi", "4a", 0, 0.2118, 0.6801], ["Sc", "4a", 0, 0.4712, 0.2291], ["O", "4a", 0, 0.0655, 0.6557], ["O", "4a", 0, 0.286, 0.0397], ["O", "4a", 0, 0.3293, 0.3048], ["O", "4a", 0, 0.3995, 0.6796], ["O", "4a", 0, 0.4932, 0.8986]], "relaxed_in": "r²SCAN", "starting_structure": "a calculated one from the Alexandria database"}, "ground_state": {"method": "r²SCAN", "program": "dft", "energy_above_hull_meV_per_atom": 99, "magnetic_order": "none"}, "notes_on_the_results": {"notes": ["A strain of about 1% moves atoms by up to 0.25 Å, and that cell ends about 9 meV per atom below the relaxed crystal. So the crystal is unstable, or only a small barrier keeps it from a lower structure, and there are no reliable elastic constants. Atoms of the site Bi move furthest, one of them roughly along a, under the strain ε₃ = +1%, ε₆ = −1.5% (x along a and y in the plane of a and b).", "A linear fit to the stresses all the same gives, in GPa, C₁₁ = 162, C₁₂ = 61.2, C₁₃ = 46.5, C₂₂ = 89.5, C₂₃ = 62.6, C₃₃ = 97.0, C₄₄ = 40.6, C₅₅ = −32.1, C₆₆ = −36.8 (atoms relaxed under strains of about 1%, x along a and y in the plane of a and b). By those the crystal would be mechanically unstable, but such a fit can't show that it is. These numbers may be far off, and don't count as results.", "That fit includes the lower structure's stress, so its numbers aren't this crystal's.", "The remaining notes are on the crystal's structure and ground state.", "Without spin–orbit coupling, a wide gap in r²SCAN of an oxide of Bi is typically within about 10% of the measured edge of absorption."]}, "run_times": {"this_property": ["r²SCAN relaxation in a fixed cell for the elastic constants, 6 runs (18 atoms, 80 k-points): from 34 s (6 steps) to 51 s (8 steps) on 16 vCPUs (AMD EPYC), summing to 4.4 min."]}}